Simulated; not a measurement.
{"formula": "Cr5Rh6Zn", "space_group": "Immm", "property": "altermagnetism and spin splitting", "method": {"name": "r²SCAN", "program": "dft", "known_error": "Its classing of a given order agreed with a second analysis for all 137 antiferromagnets in our tests, so it is as sure as the calculated order and structure."}, "notes": ["The remaining notes are on the crystal's structure and ground state.", "r²SCAN puts the magnetic metals Cr, Fe and Co too low in energy beside many of their compounds, so one that has been made can seem unstable, most of all where that element is among its competing phases.", "r²SCAN can give a metal moments that are too large, or that the real one lacks, and can choose the wrong order.", "r²SCAN's large moments on Cr made several metals' volumes over 5% too large in our tests."], "structure": {"cell": {"a": 3.883, "b": 7.18, "c": 11.67}, "sites": [["Cr", "2a", 0, 0, 0], ["Cr", "4i", 0, 0, 0.3283], ["Cr", "4j", 0.5, 0, 0.1634], ["Rh", "4h", 0, 0.2435, 0.5], ["Rh", "8l", 0, 0.2527, 0.1662], ["Zn", "2d", 0.5, 0, 0.5]], "relaxed_in": "r²SCAN", "starting_structure": "a calculated one from the Alexandria database"}, "values": {"is_altermagnet": false, "largest_spin_moment_within_a_sphere_μB": 2.88}, "ground_state": {"method": "r²SCAN", "program": "dft", "energy_above_hull_meV_per_atom": 34, "magnetic_order": "antiferromagnetic"}, "notes_on_the_results": {"notes": ["In the calculated order, spins are opposed in all of the Cr1–Cr3 pairs at 2.72 Å and in all of the Cr2–Cr3 pairs at 2.73 Å. An element's sites are numbered as they come in the structure. The real crystal's pattern can be another.", "It isn't an altermagnet, since a translation takes one spin's atoms to the other's, which makes the two spins' bands the same at every k-point. None of the orders that were searched is one."]}}